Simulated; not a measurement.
{"compound": "C10H24Cl2GeN6", "formula": "C10H24Cl2GeN6", "g_per_mol": 371.9, "smiles": "CN(C)C(=[N][Ge]([Cl])([Cl])[N]=C(N(C)C)N(C)C)N(C)C", "crystal": "The start is a measured structure (at 100 K, Chen et al., 2010, doi:10.1021/om900801w; COD 4063493). As it's used here, it's in P2_1/c and is made of molecules, with 4 C10H24Cl2GeN6 in a primitive cell.", "method": "Plane-wave PAW DFT in VASP 6.6.1, at 520 eV, without spin–orbit coupling. rev-vdW-DF2 relaxed the crystal, with its cell and in its starting symmetry unless a mode at Γ proved clearly unstable, and the free molecule. r²SCAN-D4, r²SCAN+rVV10 and, in all but the dearest crystals, PBE0-D4 are single points on those structures. The compound is taken to stay this crystal and to evaporate whole: melting, other crystal forms, the loss of a ligand and decomposition weren't calculated, so a value doesn't show that it can be sublimed. Each molecule is in a cube that keeps it over 9 Å from its images, with a dipole correction. The crystal's k-mesh is 2×2×1 for its energies, in a primitive cell of 10.0×11.4×14.8 Å, and repeats over at least 10.5 Å for its relaxation. PBE0's exact exchange is cut off at 7 Å in both phases. No larger or smaller molecule was tried in the vapour. Every method shares rev-vdW-DF2's harmonic vibrations. The crystal has no thermal expansion or disorder, which overstates the entropy of sublimation and the pressure. The gas is ideal, with one conformer and any mirror image. Above its melting point the real pressure is the liquid's, which is lower. The vibrations come from finite differences, of 0.007 Å in the gas and 0.007 Å in the crystal, in a cell of 344 atoms at one k-point, with Phonopy and no dipole–dipole correction. Imaginary modes count as real, and none as under 8 cm⁻¹. By our own approximation, each group that can turn has a weak further spring, so that its entropy tends to a free rotor's and doesn't grow without limit.", "known_errors": ["In a check against measurements, rev-vdW-DF2 met our marks for enthalpies and temperatures, but missed our mark for changes between like compounds. They're mostly halides, carbonyls, cyclopentadienyls and β-diketonates, with no amide or alkoxide. Some vibrations, single points and gases' shapes were redone after its first scores.", "On 69 measured crystals the enthalpy's mean error was 13% in rev-vdW-DF2, 13% in r²SCAN-D4, 19% in r²SCAN+rVV10 and 11% in PBE0-D4, with biases of +8%, +3%, +17% and +3%. Part of that is the measurements', as two of one compound differ by 13% on average, in the 39 that have several. In rev-vdW-DF2 the change between 92 like pairs was off by 14 kJ/mol (81% of its mean size), with the right sign in 40 of the 53 changes of 10 kJ/mol or more.", "On 29, the kelvins at which a measured pressure is reached were off by 8%, 12%, 8% and 12%, in that order of methods, and the pressures by a mean 1.0, 1.6, 1.0 and 1.7 powers of ten. For the 16 metal-organics, hypothetical packings included, log10 of the calculated pressure over the measured one averaged +1.2, +1.9, +0.1 and +2.4, and 9 M(acac)3's entropies of sublimation were 12 to 20% too high, which r²SCAN+rVV10's high enthalpies offset.", "Hypothetical packings were off by 24% in 25 enthalpies and 15% in 6 temperatures, in rev-vdW-DF2. The worst temperature, ZrBr4's, was off by -44%.", "A second DFT program, our DFT code, repeated 44 early crystals' static energies on the same structures. It differed by a mean 1.5% in r²SCAN+rVV10, but was always lower in rev-vdW-DF2: by 4 to 7% for compounds with carbon, and by up to 18% for halides.", "In small crystals, 680 eV (six tested) or finer grids (five) moved the static energies by 0.6% at most. Another 3 Å on the least vacuum and the mesh's least repeat (eleven) moved them by up to 0.3%, or 2% in SbI3. A larger cell for the vibrations moved six crystals' entropies by up to 1.6%, and their lowest optical modes by up to 7%, but in 39 whose first cell had forces of over 0.04 eV/Å it moved the entropy by up to 6%, and in 17 of those a low mode by 10 to 58%. ", "For a random 30 early molecules of over 35 atoms, a longer search of the gas's shapes, from another seed, gained at most 0.6 kJ/mol (0.3% of the static energy). "], "spin": {"net_unpaired_electrons": "0", "about": "No other spin of the crystal's own molecule was calculated."}, "sublimation": [{"change": "C10H24Cl2GeN6, crystal → C10H24Cl2GeN6, gas", "static_energy_kJ_per_mol": {"rev-vdW-DF2": 142.8, "r²SCAN-D4": 127.7, "r²SCAN+rVV10": 143.5, "PBE0-D4": 124.0, "range": "19.5 kJ/mol, 14% of their mean size"}, "enthalpy_at_298_K_kJ_per_mol": {"rev-vdW-DF2": 137.7, "r²SCAN-D4": 122.6, "r²SCAN+rVV10": 138.4, "PBE0-D4": 118.9, "range": "19.5 kJ/mol, 15% of their mean size"}, "entropy_at_298_K_and_1_bar_J_per_mol_K": 249, "zero_point_change_kJ_per_mol": -4.3}], "vapour_pressure_over_the_crystal": {"°C": [25, 125, 175, 225], "log10_Pa": {"r²SCAN-D4": [3.6, 5.0], "r²SCAN+rVV10": [-6.3, -0.2, 1.8, 3.4], "PBE0-D4": [-2.8, 2.4, 4.1, 5.4]}, "K_at_which_it_is_133_Pa_(1_Torr)": {"rev-vdW-DF2": 455, "r²SCAN-D4": 405, "r²SCAN+rVV10": 458, "PBE0-D4": 392, "range": "66 K, 15% of their mean size"}}, "parts_of_the_first_static_energy_kJ_per_mol": {"parting_the_rigid_molecules_in_rev-vdW-DF2": 154.6, "their_relaxing_in_the_gas_in_rev-vdW-DF2": -11.8, "the_D4_term_of_r²SCAN-D4": 73.2, "the_D4_term_of_PBE0-D4": 120.2}, "in_rev-vdW-DF2": {"mean_bonds_Å": {"measured": {"Ge–Cl": 2.196, "Ge–N": 1.773}, "relaxed_crystal": {"Ge–Cl": 2.25, "Ge–N": 1.792}, "gas": {"Ge–Cl": 2.217, "Ge–N": 1.805}}, "crystal": {"density_g_per_cm3": 1.465, "short_contacts_between_molecules_Å": {"N···H": 2.44, "Ge···H": 3.19, "Cl···H": 2.75}, "lowest_optical_modes_at_Γ_cm-1": "23 28 29 32 33 36 39 41 46 48 48 49", "space_group": "P2_1/c", "hall_symbol": "-P 2ybc", "cell_Å_and_degrees": [10.019, 11.439, 16.763, 90.0, 118.672, 90.0], "fractional_sites": "Ge 0.7291 0.8677 0.2923; Cl 0.9482 0.7746 0.3840; Cl 0.6792 0.8143 0.1516; N 0.7394 0.0243 0.2972; N 0.5725 0.8262 0.3096; N 0.0031 0.0654 0.3459; N 0.8525 0.1934 0.3757; N 0.4798 0.7541 0.4019; N 0.6180 0.6270 0.3601; C 0.8624 0.0891 0.3384; C 0.5605 0.7368 0.3552; C 0.1433 0.0822 0.4308; C 0.0182 0.0029 0.2753; C 0.7268 0.2154 0.3941; C 0.9393 0.2964 0.3775; C 0.3702 0.6687 0.4001; C 0.4520 0.8729 0.4210; C 0.6601 0.5489 0.4370; C 0.6446 0.5800 0.2884; H 0.1186 0.1234 0.4815; H 0.2250 0.1371 0.4210; H 0.1964 0.9960 0.4575; H 0.9075 0.9983 0.2134; H 0.0611 0.9130 0.2964; H 0.0985 0.0509 0.2597; H 0.6789 0.1316 0.4000; H 0.6359 0.2666 0.3388; H 0.7697 0.2646 0.4583; H 0.0098 0.2774 0.3453; H 0.0135 0.3264 0.4479; H 0.8595 0.3678 0.3397; H 0.3733 0.5891 0.3647; H 0.2540 0.7057 0.3626; H 0.3928 0.6474 0.4697; H 0.5445 0.9302 0.4278; H 0.4452 0.8726 0.4848; H 0.3438 0.9080 0.3661; H 0.6580 0.5953 0.4936; H 0.7772 0.5167 0.4599; H 0.5838 0.4723 0.4182; H 0.5955 0.6381 0.2291; H 0.5892 0.4937 0.2670; H 0.7679 0.5710 0.3123"}, "gas": {"C10H24Cl2GeN6": {"search": "The learned potential OrbMol-v2 relaxed 48 shaken starts, with any groups turned, and no other isomer tried. DFT relaxed the shape that it has in the crystal's start, and the potential's lowest. The second ended lower, by 3.0 kJ/mol.", "dipole_D": 3.9, "symmetry_within_0.3_Å": {"symmetry_number": 1, "is_chiral": true}, "lowest_modes_cm-1": "28 32 35 52 66 75 100 101 109 115 119 132", "structure_Å": "Ge 0.326 -0.298 0.051; Cl 2.366 -0.365 0.882; Cl 0.192 -2.100 -1.258; N 0.061 1.271 -0.808; N -0.754 -0.526 1.474; N 0.809 3.435 -1.131; N 2.168 1.705 -1.885; N -2.216 -1.863 2.667; N -2.740 -1.411 0.444; C 0.995 2.069 -1.254; C -1.849 -1.233 1.488; C 1.146 4.353 -2.209; C -0.219 3.916 -0.221; C 2.283 0.433 -2.576; C 3.427 2.390 -1.637; C -3.594 -1.849 3.137; C -1.220 -1.987 3.719; C -3.386 -2.687 0.185; C -2.847 -0.438 -0.628; H 0.223 4.765 -2.657; H 1.704 3.828 -2.992; H 1.754 5.198 -1.843; H -0.283 3.250 0.646; H -1.213 3.949 -0.705; H 0.047 4.933 0.106; H 1.286 0.056 -2.831; H 2.803 -0.327 -1.966; H 2.858 0.585 -3.506; H 3.268 3.227 -0.947; H 3.875 2.774 -2.572; H 4.141 1.686 -1.174; H -4.262 -1.503 2.341; H -3.695 -1.162 3.999; H -3.915 -2.853 3.462; H -0.231 -2.140 3.273; H -1.483 -2.846 4.356; H -1.173 -1.079 4.349; H -3.103 -3.413 0.956; H -3.057 -3.074 -0.797; H -4.488 -2.593 0.166; H -2.350 -0.784 -1.552; H -2.391 0.513 -0.323; H -3.914 -0.269 -0.855"}}}, "run_times": ["r²SCAN single point on a molecule, to choose its spin, in VASP (43 atoms): 88 s on 16 vCPUs (AMD EPYC).", "rev-vdW-DF2 relaxation of a crystal and its cell in VASP (172 atoms): 973 s on 16 vCPUs (AMD EPYC).", "rev-vdW-DF2 force constants of a crystal by finite differences in VASP, 26 runs (344 atoms): 1,972 to 6,306 s each on 32 vCPUs (AMD EPYC, Intel Xeon).", "phonons and free energies from the force constants, in Phonopy (172 atoms): 8 s on 4 vCPUs (AMD EPYC).", "single points on a crystal, up to r²SCAN+rVV10, in VASP (172 atoms): 589 s on 16 vCPUs (AMD EPYC).", "single points on a crystal, up to PBE0, in VASP (172 atoms): 2,844 s on 16 vCPUs (AMD EPYC).", "rev-vdW-DF2 single point on a molecule in its crystal's shape, in VASP (43 atoms): 177 s on 16 vCPUs (AMD EPYC).", "a search of a molecule's shapes, with the learned potential OrbMol-v2 (43 atoms): 231 s on 8 vCPUs (AMD EPYC).", "rev-vdW-DF2 relaxation of a molecule in VASP, 2 runs (43 atoms): 498 to 910 s each on 16 vCPUs (AMD EPYC).", "rev-vdW-DF2 force constants of a molecule by finite differences in VASP, 6 runs (43 atoms): 1,936 to 4,180 s each on 16 vCPUs (AMD EPYC, Intel Xeon).", "single points on a molecule, up to r²SCAN+rVV10, in VASP (43 atoms): 511 s on 16 vCPUs (AMD EPYC).", "single points on a molecule, up to PBE0, in VASP (43 atoms): 723 s on 16 vCPUs (AMD EPYC)."]}